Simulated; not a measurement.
{"formula": "HfFeB3", "space_group": "Cmcm", "property": "Bader charges", "method": {"name": "r²SCAN, with Bader's analysis of the density", "program": "our DFT code", "known_error": "In our tests on over 100 crystals, our DFT code's and VASP's mean charges of an element differed by 0.01 e in the median, and by about 0.3 e at most, in perchlorates, where our DFT code's match a calculation with all the electrons."}, "notes": ["Sites are numbered by element in the order of the structure's list, and are given only where an element's atoms differ by 0.05 e or more.", "A Bader charge is not an oxidation state: in a salt it's usually smaller, and in an alloy it also counts how the atoms share the space.", "Our own script averages the atoms' charges, and gives any maximum of the density on a bond between two like atoms of a non-metal or metalloid to those atoms.", "Electrons between the atoms, as in an electride, count as an atom's unless the density has a maximum there.", "The values leave out spin–orbit coupling.", "The remaining notes are on the crystal's structure and ground state.", "r²SCAN puts the magnetic metals Cr, Fe and Co too low in energy beside many of their compounds, so one that has been made can seem unstable, most of all where that element is among its competing phases.", "r²SCAN can give a metal moments that are too large, or that the real one lacks, and can choose the wrong order."], "caution": "The crystal's structure or ground state is in some doubt; see the notes after the results.", "values": {"mean_charges_e": {"Hf": 1.73, "Fe": 0.5, "B": -0.75}, "charges_of_unlike_sites_e": {"B1": -0.77, "B2": -0.89, "B3": -0.57}, "mean_basin_volumes_Å3": {"Hf": 10.8, "Fe": 10.1, "B": 8.6}}, "structure": {"cell": {"a": 3.358, "b": 18.104, "c": 3.071}, "sites": [["Hf", "4c", 0, 0.0761, 0.25], ["Fe", "4c", 0, 0.7943, 0.25], ["B", "4c", 0, 0.3718, 0.25], ["B", "4c", 0, 0.475, 0.25], ["B", "4c", 0, 0.6791, 0.25]], "relaxed_in": "r²SCAN", "starting_structure": "a calculated one from the Alexandria database"}, "ground_state": {"method": "r²SCAN", "program": "our DFT code", "energy_above_hull_meV_per_atom": 102, "magnetic_order": "antiferromagnetic"}, "notes_on_the_results": {"notes": ["The remaining notes are on the crystal's structure and ground state.", "In its magnetic order, a distortion strains the crystal by up to 0.3% and shifts atoms by up to 0.02 Å, which is averaged out in the structure that is given."]}, "run_times": {"this_property": ["Our DFT code, r²SCAN single point with Bader charges (20 atoms, 448 k-points, spin-polarised): 99 s on 16 vCPUs (Intel Xeon)."]}}